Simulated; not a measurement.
{"formula": "TbCoGa", "space_group": "Pnma", "property": "altermagnetism and spin splitting", "method": {"name": "r²SCAN", "program": "our DFT code", "known_error": "Its classing of a given order agreed with a second analysis for all 137 antiferromagnets in our tests, so it is as sure as the calculated order and structure."}, "notes": ["The class leaves out the moments of the 4f electrons that are held in the core, and so holds only while those have no order of their own.", "The remaining notes are on the crystal's structure and ground state.", "Tb is calculated as trivalent, with its 4f electrons held in the core, so their moment and levels are left out. Its PAW file is pslibrary's, regenerated with an added f projector that was set by agreement with VASP.", "r²SCAN puts the magnetic metals Cr, Fe and Co too low in energy beside many of their compounds, so one that has been made can seem unstable, most of all where that element is among its competing phases.", "r²SCAN can give a metal moments that are too large, or that the real one lacks, and can choose the wrong order."], "caution": "The crystal's structure or ground state is in some doubt; see the notes after the results.", "structure": {"cell": {"a": 6.738, "b": 4.131, "c": 7.613}, "sites": [["Tb", "4c", 0.025, 0.25, 0.1846], ["Co", "4c", 0.2744, 0.25, 0.8786], ["Ga", "4c", 0.154, 0.25, 0.5612]], "relaxed_in": "r²SCAN", "starting_structure": "a calculated one from the Materials Project"}, "values": {"is_altermagnet_without_4f_moments": false, "largest_spin_moment_within_a_sphere_without_4f_moments_μB": 1.06, "best_other_order_less_best_altermagnet_meV_per_magnetic_atom": -21}, "ground_state": {"method": "r²SCAN", "program": "our DFT code", "energy_above_hull_meV_per_atom": 100, "magnetic_order_without_4f_moments": "antiferromagnetic"}, "notes_on_the_results": {"notes": ["In the calculated order, spins are parallel out to 3.90 Å, and opposed in half of the Co–Co pairs at 4.11 Å and in all at 4.13 Å. The real crystal's pattern can be another.", "It isn't an altermagnet, since a translation takes one spin's atoms to the other's, which makes the two spins' bands the same at every k-point. Of the orders that were searched, the best altermagnet lies 21 meV per Co higher. That compares the best order of each sort on the structure and k-points of the search's rougher runs, and so leaves out what each gains by relaxing.", "The remaining notes are on the crystal's structure and ground state.", "Another structure of this formula, one from OQMD in space group Pnma too but with its atoms arranged differently, lies 67 meV per atom below the crystal.", "In its magnetic order, a distortion strains the crystal by up to 0.4% and shifts atoms by up to 0.01 Å, which is averaged out in the structure that is given."]}}